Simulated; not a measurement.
{"formula": "LiIn2CrCl6", "space_group": "Fm-3m", "property": "orbital make-up of the electronic states", "method": {"name": "r²SCAN+U (U = 1 eV on Cr), with Löwdin's projections of the states", "program": "our DFT code", "known_error": "In our tests on eleven compounds of Cr to Ni, VASP's U, which acts on other orbitals than our DFT code's, gave the d states 1 to 9 points more of the valence edge, in one made the lowest empty state another band's, and moved the d states' centre up by up to 0.4 eV and the anion's p down by up to 0.6 in the five where those were compared, while another choice of orbitals often changes a share by 10 to 60% of itself."}, "notes": ["Our DFT code projects the states on free atoms' orbitals, made orthogonal by Löwdin's method, and our own script averages over energy, so counts and shares are approximate.", "A shell's centre is the mean energy of the middle 80% of its filled states, over all its element's atoms, and its marks are the means around their 10% and 90% points. Its count includes its share of the bonds, so a formally empty shell has one too.", "Energies are from the valence-band top, and states are counted down to −17 eV. A shell may have gaps between its marks, so its centre is a mean and needn't be a level. Weight in a distant band can pull a mark far out, and the centre too.", "The U lowers the filled states of the shell that it acts on and raises the empty ones, so these figures depend on its size.", "The shares of the highest filled and the lowest empty state are means over any states that are degenerate with them. Those within 0.3 eV can differ, since a flatter band nearby can outweigh that state.", "The rest of the states lies in shells that aren't named, such as most elements' outer s, or in no orbital, as between the atoms. Most metals' empty p shells aren't projected on, so their neighbours' counts and shares take in part of that weight.", "These states are calculated without spin–orbit coupling, which would split In 5p.", "The remaining notes are on the crystal's structure and ground state.", "In our tests on five chlorides and bromides, the gap in r²SCAN with a U was up to 1.5 eV too narrow.", "r²SCAN+U can choose the wrong magnetic order, or give one to a crystal that really has none."], "structure": {"cell": {"a": 9.813}, "sites": [["Li", "4a", 0, 0, 0], ["In", "8c", 0.25, 0.25, 0.25], ["Cr", "4b", 0.5, 0.5, 0.5], ["Cl", "24e", 0.2598, 0, 0]], "relaxed_in": "r²SCAN+U (U = 1 eV on Cr)", "starting_structure": "a calculated one from the Alexandria database"}, "values": {"filled_shells": {"In 5s": {"electrons_per_atom": 2.0, "centre_eV": -1.62, "lower_mark_eV": -4.2, "upper_mark_eV": -0.2}, "In 5p": {"electrons_per_atom": 0.7, "centre_eV": null, "lower_mark_eV": null, "upper_mark_eV": -1.3}, "Cr 3d": {"electrons_per_atom": 4.4, "centre_eV": -2.89, "lower_mark_eV": -5.4, "upper_mark_eV": -1.1}, "Cl 3p": {"electrons_per_atom": 5.5, "centre_eV": -2.5, "lower_mark_eV": -4.2, "upper_mark_eV": -1.1}}, "shares_within_0.3_eV_of_the_valence_band_top_percent": {"In 5s": 54, "Cl 3p": 41, "Cr 3d": 4, "In 5p": 1, "the rest": 1}, "shares_within_0.3_eV_of_the_conduction_band_bottom_percent": {"Cr 3d": 62, "Cl 3p": 30, "the rest": 8}, "shares_of_the_highest_filled_state_percent": {"In 5s": 55, "Cl 3p": 44, "the rest": 1}, "shares_of_the_lowest_empty_state_percent": {"Cr 3d": 65, "Cl 3p": 22, "the rest": 12}}, "ground_state": {"method": "r²SCAN+U", "program": "our DFT code", "energy_above_hull_meV_per_atom": 38, "magnetic_order": "antiferromagnetic"}, "notes_on_the_results": {"notes": ["Part of In 5p lies far down, among the s bands, which pull its lower mark down to −14.9 eV, and can pull its centre too, which comes out at −4.82 eV, so neither is given as a value."]}, "run_times": {"this_property": ["Our DFT code, r²SCAN+U single point with density of states (20 atoms, 48 k-points, 384-point k-mesh for the density of states, spin-polarised): 18 s on 16 vCPUs (AMD EPYC)."]}}